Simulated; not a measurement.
{"formula": "Mn8Si", "space_group": "Fmm2", "property": "plasma frequency and Fermi velocity", "method": {"name": "r²SCAN", "program": "The DFT code and BoltzTraP2 26.3.1", "known_error": "In our tests on 28 metals, its plasma frequencies missed the measured ones by 13% in the median and were mostly too high, most of all in the magnets Fe and FeSn, at 1.7 and 2.6 times the measured."}, "notes": ["BoltzTraP2 interpolated the bands from 790 irreducible k-points. The sums over the Fermi surface are at 300 K, without spin–orbit coupling. The plasma frequency is Drude's, unscreened. All electrons are taken to have one mean free path λ, which isn't calculated. Correlations that make electrons heavier are left out.", "These are the figures of the magnetic order that is given, and can change much with that order.", "The remaining notes are on the crystal's structure and ground state.", "A non-collinear magnetic order, of which none was calculated, may be lower.", "r²SCAN can give a metal moments that are too large, or that the real one lacks, and can choose the wrong order.", "r²SCAN's large moments on Mn made several metals' volumes over 5% too large in our tests."], "structure": {"cell": {"a": 3.857, "b": 11.646, "c": 10.815}, "sites": [["Mn", "4a", 0, 0, 0], ["Mn", "4a", 0, 0, 0.3303], ["Mn", "8c", 0, 0.163, 0.1619], ["Mn", "8c", 0, 0.1661, 0.5], ["Mn", "8c", 0, 0.1666, 0.8291], ["Si", "4a", 0, 0, 0.6749]], "relaxed_in": "r²SCAN", "starting_structure": "a calculated one from the Alexandria database"}, "values": {"plasma_frequency_eV": 3.17, "rms_fermi_velocity_1e5_m_per_s": 2.84, "resistivity_times_mean_free_path_1e-16_ohm_m2": 15.1, "lowest_plasma_frequency_eV": 3.08, "highest_plasma_frequency_eV": 3.28, "resistivity_times_mean_free_path_along_best_axis_1e-16_ohm_m2": 14.5, "resistivity_times_mean_free_path_along_worst_axis_1e-16_ohm_m2": 16.1, "spin_polarisation_of_current_percent": 3}, "ground_state": {"method": "r²SCAN", "program": "dft", "energy_above_hull_meV_per_atom": 52, "magnetic_order": "ferrimagnetic"}, "notes_on_the_results": {"notes": ["The plasma frequency is 3.28 eV along a, 3.15 along c and 3.08 along b, with a root mean square of 3.17.", "The resistivity times λ is 14.5 × 10⁻¹⁶ Ω m² along c, 14.8 along a and 16.1 along b, with a harmonic mean of 15.1.", "The mean plasma frequency is 2.28 eV for the majority spin and 2.21 eV for the minority spin, which add in squares. In these sums the two spins have 0.30 and 0.34 states per eV and atom, with root-mean-square velocities of 2.97 and 2.72 × 10⁵ m/s. With one relaxation time, the current's spin polarisation is 3%, in favour of the majority spin.", "The remaining notes are on the crystal's structure and ground state.", "The crystal's relaxation began in space group I4/mmm with 9 atoms in the primitive cell, and didn't keep that symmetry."]}, "run_times": {"this_property": ["r²SCAN single point with band energies, 6 runs (9 atoms, 648 k-points, spin-polarised): from 26 s (bands at 121 k-points) to 48 s (bands at 395 k-points) on 16 vCPUs (AMD EPYC), summing to 3.6 min.", "BoltzTraP2, band interpolation and Boltzmann transport, 3 runs (9 atoms, 13 bands): from 4 s (121 irreducible k-points) to 7 s (790 irreducible k-points) on 4 vCPUs (AMD EPYC), summing to 15 s.", "Together these used 59 vCPU-minutes."]}}